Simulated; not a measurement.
{"formula": "Y3GeO7", "space_group": "C222_1", "property": "phonon spectrum", "method": {"name": "harmonic phonons by finite displacements in r²SCAN", "program": "Our DFT code for the forces and phonopy 4.13 for the interpolation, with our own scripts for the force constants and sums", "known_error": "In our tests of r²SCAN, 11 of 136 crystals with a measured structure had an imaginary mode, and in 7 crystals whose lowest mode was at 20i to 73i cm⁻¹, VASP's lay within 9 cm⁻¹ of it."}, "notes": ["The force constants are from frozen waves at 6 distinct wavevectors, on a superlattice that is at least 12 Å across.", "The zone's boundary is listed only where a wave doubles the cell.", "The dispersion's lines are in the reciprocal axes of the conventional cell, and run from Γ up to the wave that doubles the primitive cell. A point with * is interpolated, which is least sure for the lowest branches, and can make a real mode imaginary. Without the LO–TO splitting, its longitudinal modes may be too low at ζ = 0, and any interpolated point is less sure.", "A negative frequency is an imaginary one.", "Wavevectors q are in the reciprocal axes of the conventional cell. After ≡ comes the shortest equivalent one.", "The remaining notes are on the crystal's structure and ground state.", "Where the moments lie on non-metals, the gap in r²SCAN can be far narrower than a hybrid functional's.", "r²SCAN can choose the wrong magnetic order, or give one to a crystal that really has none."], "caution": "Some of these results are doubtful; see the notes after them.", "values": {"has_imaginary_modes": true, "most_imaginary_frequency_cm-1": -47, "most_imaginary_at": "q = (1, 0, 0) ≡ (0, 1, 0)", "highest_frequency_cm-1": 720, "optical_frequencies_at_gamma_cm-1": [94, 94, 95, 102, 130, 132, 147, 154, 158, 167, 175, 178, 186, 198, 208, 208, 211, 220, 236, 244, 248, 248, 262, 269, 271, 285, 288, 301, 320, 322, 334, 339, 345, 357, 363, 364, 376, 377, 389, 397, 402, 410, 415, 438, 445, 448, 476, 480, 489, 498, 503, 509, 510, 521, 537, 557, 565, 590, 603, 622, 650, 668, 720], "frequencies_at_zone_boundary_cm-1": {"q = (1, 0, 0) ≡ (0, 1, 0)": [-47, 98, 104, 110, 121, 127, 127, 128, 130, 135, 146, 149, 156, 177, 177, 182, 196, 199, 199, 202, 207, 230, 244, 248, 258, 263, 272, 283, 288, 307, 308, 310, 320, 321, 322, 341, 355, 361, 375, 380, 389, 394, 397, 402, 415, 426, 443, 451, 463, 466, 470, 477, 483, 496, 515, 516, 526, 558, 565, 578, 587, 604, 657, 660, 679, 714], "q = (1/2, 1/2, 0)": [42, 71, 89, 95, 101, 104, 108, 127, 140, 151, 156, 162, 163, 176, 177, 179, 194, 201, 206, 209, 218, 227, 250, 263, 270, 274, 276, 283, 286, 290, 294, 305, 312, 325, 339, 346, 352, 363, 377, 383, 386, 388, 398, 401, 415, 437, 441, 446, 458, 465, 474, 479, 497, 497, 501, 523, 536, 560, 565, 580, 601, 614, 639, 653, 676, 716], "q = (1, 0, 1/2) ≡ (0, 1, 1/2)": [67, 67, 103, 103, 114, 114, 128, 128, 140, 140, 158, 158, 170, 170, 187, 187, 194, 194, 204, 204, 235, 235, 249, 249, 256, 256, 272, 272, 287, 287, 307, 307, 321, 321, 345, 345, 349, 349, 380, 380, 389, 389, 394, 394, 414, 414, 440, 440, 462, 462, 475, 475, 504, 504, 526, 526, 542, 542, 571, 571, 584, 584, 650, 650, 707, 707], "q = (1/2, 1/2, 1/2)": [69, 69, 79, 79, 113, 113, 133, 133, 137, 137, 163, 163, 171, 171, 180, 180, 204, 204, 222, 222, 232, 232, 239, 239, 257, 257, 269, 269, 283, 283, 311, 311, 325, 325, 337, 337, 353, 353, 370, 370, 391, 391, 411, 411, 417, 417, 432, 432, 461, 461, 484, 484, 504, 504, 535, 535, 551, 551, 563, 563, 598, 598, 637, 637, 708, 708], "q = (0, 0, 1/2)": [83, 83, 88, 88, 98, 98, 113, 113, 151, 151, 159, 159, 166, 166, 180, 180, 200, 200, 207, 207, 223, 223, 246, 246, 256, 256, 268, 268, 286, 286, 315, 315, 339, 339, 351, 351, 355, 355, 373, 373, 395, 395, 414, 414, 423, 423, 441, 441, 462, 462, 496, 496, 499, 499, 537, 537, 543, 543, 567, 567, 593, 593, 623, 623, 707, 707]}, "dispersion_cm-1": {"(ζ, 0, 0)": {"ζ = 0": [0, 0, 0, 94, 94, 95, 102, 130, 132, 147, 154, 158, 167, 175, 178, 186, 198, 208, 208, 211, 220, 236, 244, 248, 248, 262, 269, 271, 285, 288, 301, 320, 322, 334, 339, 345, 357, 363, 364, 376, 377, 389, 397, 402, 410, 415, 438, 445, 448, 476, 480, 489, 498, 503, 509, 510, 521, 537, 557, 565, 590, 603, 622, 650, 668, 720], "ζ = 1/2*": [-29, 79, 83, 90, 91, 108, 124, 132, 139, 145, 146, 154, 168, 175, 179, 180, 192, 204, 207, 213, 220, 233, 248, 264, 271, 274, 275, 281, 282, 289, 296, 307, 310, 328, 339, 352, 358, 359, 369, 383, 383, 385, 398, 406, 414, 438, 445, 449, 460, 466, 477, 481, 487, 494, 509, 522, 526, 550, 577, 586, 593, 616, 632, 654, 682, 718], "ζ = 1": [-47, 98, 104, 110, 121, 127, 127, 128, 130, 135, 146, 149, 156, 177, 177, 182, 196, 199, 199, 202, 207, 230, 244, 248, 258, 263, 272, 283, 288, 307, 308, 310, 320, 321, 322, 341, 355, 361, 375, 380, 389, 394, 397, 402, 415, 426, 443, 451, 463, 466, 470, 477, 483, 496, 515, 516, 526, 558, 565, 578, 587, 604, 657, 660, 679, 714]}, "(0, ζ, 0)": {"ζ = 0": [0, 0, 0, 94, 94, 95, 102, 130, 132, 147, 154, 158, 167, 175, 178, 186, 198, 208, 208, 211, 220, 236, 244, 248, 248, 262, 269, 271, 285, 288, 301, 320, 322, 334, 339, 345, 357, 363, 364, 376, 377, 389, 397, 402, 410, 415, 438, 445, 448, 476, 480, 489, 498, 503, 509, 510, 521, 537, 557, 565, 590, 603, 622, 650, 668, 720], "ζ = 1/2*": [-24, 65, 74, 83, 109, 118, 122, 129, 131, 142, 154, 158, 163, 176, 178, 181, 185, 194, 201, 206, 216, 237, 244, 248, 252, 271, 278, 279, 285, 295, 306, 311, 322, 324, 331, 351, 359, 366, 373, 375, 381, 392, 395, 405, 418, 423, 431, 455, 456, 463, 483, 483, 487, 491, 500, 517, 521, 549, 563, 572, 595, 600, 643, 655, 671, 715], "ζ = 1": [-47, 98, 104, 110, 121, 127, 127, 128, 130, 135, 146, 149, 156, 177, 177, 182, 196, 199, 199, 202, 207, 230, 244, 248, 258, 263, 272, 283, 288, 307, 308, 310, 320, 321, 322, 341, 355, 361, 375, 380, 389, 394, 397, 402, 415, 426, 443, 451, 463, 466, 470, 477, 483, 496, 515, 516, 526, 558, 565, 578, 587, 604, 657, 660, 679, 714]}, "(0, 0, ζ)": {"ζ = 0": [0, 0, 0, 94, 94, 95, 102, 130, 132, 147, 154, 158, 167, 175, 178, 186, 198, 208, 208, 211, 220, 236, 244, 248, 248, 262, 269, 271, 285, 288, 301, 320, 322, 334, 339, 345, 357, 363, 364, 376, 377, 389, 397, 402, 410, 415, 438, 445, 448, 476, 480, 489, 498, 503, 509, 510, 521, 537, 557, 565, 590, 603, 622, 650, 668, 720], "ζ = 1/4*": [49, 49, 76, 90, 91, 99, 103, 126, 131, 147, 154, 164, 166, 173, 183, 183, 202, 205, 210, 211, 223, 225, 236, 246, 255, 261, 268, 270, 277, 295, 310, 330, 330, 338, 339, 352, 354, 367, 367, 381, 390, 393, 404, 411, 420, 424, 436, 437, 447, 471, 471, 490, 498, 502, 512, 522, 538, 546, 553, 566, 588, 612, 621, 633, 687, 719], "ζ = 1/2": [83, 83, 88, 88, 98, 98, 113, 113, 151, 151, 159, 159, 166, 166, 180, 180, 200, 200, 207, 207, 223, 223, 246, 246, 256, 256, 268, 268, 286, 286, 315, 315, 339, 339, 351, 351, 355, 355, 373, 373, 395, 395, 414, 414, 423, 423, 441, 441, 462, 462, 496, 496, 499, 499, 537, 537, 543, 543, 567, 567, 593, 593, 623, 623, 707, 707]}}, "density_of_states": {"bin_width_cm-1": 40, "percent_of_modes": [0, 3, 6, 8, 9, 7, 9, 6, 8, 7, 7, 6, 6, 5, 5, 2, 2, 3], "percent_imaginary": 0.2}, "mean_frequency_cm-1": null, "zero_point_energy_meV_per_atom": null, "vibrational_entropy_J_per_K_mol_atoms": null, "isochoric_heat_capacity_J_per_K_mol_atoms": null}, "structure": {"cell": {"a": 7.468, "b": 10.108, "c": 7.345}, "sites": [["Y", "4a", 0.0271, 0, 0], ["Y", "8c", 0.2289, 0.272, 0.7549], ["Ge", "4a", 0.4863, 0, 0], ["O", "4b", 0, 0.134, 0.25], ["O", "4b", 0, 0.5609, 0.25], ["O", "4b", 0, 0.8625, 0.25], ["O", "8c", 0.189, 0.3874, 0.0317], ["O", "8c", 0.1964, 0.3749, 0.4744]], "relaxed_in": "r²SCAN", "starting_structure": "a calculated one from the Alexandria database"}, "ground_state": {"method": "r²SCAN", "program": "our DFT code", "energy_above_hull_meV_per_atom": 92, "magnetic_order": "ferromagnetic", "kind_of_order_is_decided_in_this_method": false}, "notes_on_the_results": {"notes": ["No Born charges could be had, so the LO–TO splitting is left out near Γ, and the top of each band of modes may be too low. So may the highest frequency, and any gap between the bands may be too wide or not be real.", "There are imaginary modes at 1 of the 6 wavevectors that were calculated. The lowest calculated mode is 47i cm⁻¹ at the zone-boundary point q = (1, 0, 0) ≡ (0, 1, 0). It has 66% of its kinetic energy on O and 34% on Y. O moves furthest. So the crystal would distort at 0 K, unless zero-point motion prevents it. Heat can make such a structure stable, which harmonic phonons can't show.", "The sums over the modes don't count as values, since they need every mode to be real. With every imaginary mode, which is 0.2% of all, taken as a real one of the same size, the sums over the zone give a mean frequency of 337 cm⁻¹, a zero-point energy of 62.6 meV per atom, and at 298 K an entropy of 19.9 and a heat capacity of 19.6 J/(K·mol of atoms). The lowest gap in the spectrum runs from 660 to 668 cm⁻¹.", "The forces are those of its calculated ferromagnetic order at 0 K.", "The remaining notes are on the crystal's structure and ground state.", "The magnetic order is undecided, since the lowest states are too close to rank with confidence.", "The gap depends on the order: in r²SCAN and on the same k-points, another state, with opposed spins and no net moment, has a gap that is 0.09 eV wider."]}, "run_times": {"this_property": ["Our DFT code, r²SCAN single point, 158 runs (spin-polarised): from 39 s (22 atoms, 256 k-points) to 3.3 min (44 atoms, 128 k-points) on 16 vCPUs, summing to 6.0 h.", "Our DFT code, PBEsol single point (22 atoms, 36 k-points, spin-polarised): 14 s on 4 vCPUs (AMD EPYC).", "Our DFT code, PBEsol relaxation, 2 runs (22 atoms, 144 k-points, spin-polarised): 2.0 min (11 steps) and 3.0 min (9 steps) on 4 vCPUs.", "Our DFT code, PBEsol relaxation (22 atoms, 144 k-points, spin-polarised, 5 steps): 37 s on 16 vCPUs (AMD EPYC).", "Our DFT code, PBEsol relaxation (22 atoms, 384 k-points, spin-polarised, 3 steps): 5 s on one H100 GPU.", "Our DFT code, PBEsol single point with band energies, 3 runs (22 atoms, 384 k-points, spin-polarised): from 81 s (bands at 16 k-points) to 2.4 min (bands at 11 k-points) on 4 vCPUs, summing to 6.0 min.", "phonopy, phonon spectrum and thermal properties from given force constants (22 atoms): 2 s on 4 vCPUs (AMD EPYC).", "phonopy, phonon density of states from given force constants (22 atoms): 2 s on 4 vCPUs (AMD EPYC).", "phonopy, phonon dispersion from given force constants (22 atoms): 2 s on 4 vCPUs (AMD EPYC).", "Together these used 96 vCPU-hours and 5 s of an H100."]}}